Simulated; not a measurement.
{"formula": "Li4GeTcO6", "space_group": "C2", "property": "electric field gradients and quadrupole couplings", "method": {"name": "r²SCAN", "program": "dft", "known_error": "In our tests on 74 crystals, none a known magnet or with a U, 83 quadrupole couplings lay typically 10% from the measured ones, but small ones can be far off, and in four salts with nearly degenerate d orbitals Fe's Mössbauer splittings were mostly 1.6 to 3 times too large."}, "notes": ["The gradients are for atoms at rest. Vzz is the tensor's principal value of largest size. A coupling is the size of eQVzz/h, for the isotope's tabulated quadrupole moment Q (Stone, IAEA, INDC(NDS)-0833, 2021). A site's number counts its element's sites in the structure's order.", "The gradients are those of the magnetic state, whose order, uneven filling of the orbitals or slight distortion can give a site a gradient or an asymmetry that the structure's symmetry forbids. Where it makes a site's atoms differ, the largest is given. An NQR line leaves out the hyperfine field of that order, which would split it.", "The remaining notes are on the crystal's structure and ground state.", "r²SCAN can choose the wrong magnetic order, or give one to a crystal that really has none."], "caution": "Some of these results are doubtful; see the notes after them.", "values": {"sites": {"Li1": {"Vzz_1e21_V_per_m2": 0.035, "asymmetry": 0.83, "Vzz_axis": "at 43° to its shortest bond (to O)", "isotope": "7Li", "quadrupole_coupling_size_MHz": 0.034, "highest_NQR_line_MHz": 0.019}, "Li2": {"Vzz_1e21_V_per_m2": 0.121, "asymmetry": 0.12, "Vzz_axis": "towards a neighbouring O", "isotope": "7Li", "quadrupole_coupling_size_MHz": 0.117, "highest_NQR_line_MHz": 0.059}, "Li3": {"Vzz_1e21_V_per_m2": -0.114, "asymmetry": 0.12, "Vzz_axis": "towards a neighbouring O", "isotope": "7Li", "quadrupole_coupling_size_MHz": 0.11, "highest_NQR_line_MHz": 0.055}, "Li4": {"Vzz_1e21_V_per_m2": 0.014, "asymmetry": 0.77, "Vzz_axis": "towards a neighbouring O", "isotope": "7Li", "quadrupole_coupling_size_MHz": 0.013, "highest_NQR_line_MHz": 0.007}, "Ge": {"Vzz_1e21_V_per_m2": -0.71, "asymmetry": 0.94, "isotope": "73Ge", "quadrupole_coupling_size_MHz": 3.36, "highest_NQR_line_MHz": 0.517}, "Tc": {"Vzz_1e21_V_per_m2": 3.25, "asymmetry": 0.07, "isotope": "99Tc", "quadrupole_coupling_size_MHz": 10.1, "highest_NQR_line_MHz": 1.69}, "O1": {"Vzz_1e21_V_per_m2": -5.76, "asymmetry": 0.64, "isotope": "17O", "quadrupole_coupling_size_MHz": 3.56, "highest_NQR_line_MHz": 1.0}, "O2": {"Vzz_1e21_V_per_m2": -5.75, "asymmetry": 0.74, "isotope": "17O", "quadrupole_coupling_size_MHz": 3.56, "highest_NQR_line_MHz": 0.982}, "O3": {"Vzz_1e21_V_per_m2": -5.69, "asymmetry": 0.71, "isotope": "17O", "quadrupole_coupling_size_MHz": 3.52, "highest_NQR_line_MHz": 0.978}}}, "structure": {"cell": {"a": 5.078, "b": 8.79, "c": 5.065, "beta": 109.66}, "sites": [["Li", "2a", 0, 0, 0], ["Li", "2a", 0, 0.3213, 0], ["Li", "2a", 0, 0.671, 0], ["Li", "2b", 0, 0.1621, 0.5], ["Ge", "2b", 0, 0.8297, 0.5], ["Tc", "2b", 0, 0.4955, 0.5], ["O", "4c", 0.2212, 0.6703, 0.7293], ["O", "4c", 0.2354, 0.8357, 0.2754], ["O", "4c", 0.2419, 0.981, 0.7271]], "relaxed_in": "r²SCAN", "starting_structure": "a calculated one from the Open Quantum Materials Database"}, "ground_state": {"method": "r²SCAN", "program": "dft", "energy_above_hull_meV_per_atom": 21, "magnetic_order": "antiferromagnetic"}, "notes_on_the_results": {"notes": ["Where the asymmetry is near 1, Vzz's sign and axis say little.", "The remaining notes are on the crystal's structure and ground state.", "A non-collinear magnetic order, of which none was calculated, is likely to be lower.", "Without a U, the gap in r²SCAN of a compound with moments on an open d shell can be several times too narrow."]}, "run_times": {"this_property": ["r²SCAN single point with electric field gradients (24 atoms, 180 k-points, spin-polarised): 45 s on 16 vCPUs (Intel Xeon)."]}}